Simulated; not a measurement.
{"formula": "ThCo5", "space_group": "P6/mmm", "property": "Bader charges", "method": {"name": "r²SCAN, with Bader's analysis of the density", "program": "our DFT code", "known_error": "In our tests on over 100 crystals, our DFT code's and VASP's mean charges of an element differed by 0.01 e in the median, and by about 0.3 e at most, in perchlorates, where our DFT code's match a calculation with all the electrons."}, "notes": ["A Bader charge is not an oxidation state: in a salt it's usually smaller, and in an alloy it also counts how the atoms share the space.", "Our own script averages the atoms' charges, and gives any maximum of the density on a bond between two like atoms of a non-metal or metalloid to those atoms.", "Electrons between the atoms, as in an electride, count as an atom's unless the density has a maximum there.", "The values leave out spin–orbit coupling.", "The remaining notes are on the crystal's structure and ground state.", "A real form can lie above another if it is made at high pressure or temperature. DFT can also misrank two forms, as r²SCAN puts rutile above anatase, and hcp Co above bcc.", "r²SCAN puts the magnetic metals Cr, Fe and Co too low in energy beside many of their compounds, so one that has been made can seem unstable, most of all where that element is among its competing phases.", "r²SCAN can give a metal moments that are too large, or that the real one lacks, and can choose the wrong order."], "caution": "The crystal's structure or ground state is in some doubt; see the notes after the results.", "structure": {"cell": {"a": 4.953, "c": 3.992}, "sites": [["Th", "1a", 0, 0, 0], ["Co", "2c", "1/3", "2/3", 0], ["Co", "3g", 0.5, 0, 0.5]], "relaxed_in": "r²SCAN", "starting_structure": "a measured one from the Crystallography Open Database"}, "values": {"mean_charges_e": {"Th": 1.61, "Co": -0.32}, "mean_basin_volumes_Å3": {"Th": 20.3, "Co": 12.9}}, "ground_state": {"method": "r²SCAN", "program": "our DFT code", "energy_above_hull_meV_per_atom": 39, "magnetic_order": "ferromagnetic"}, "notes_on_the_results": {"notes": ["The remaining notes are on the crystal's structure and ground state.", "Another structure of this formula, one built by analogy with a form of LaCo₅, in space group Imma, lies 20 meV per atom below the crystal."]}, "run_times": {"this_property": ["Our DFT code, r²SCAN single point with Bader charges (6 atoms, 1,300 k-points, spin-polarised): 2.0 min on 4 vCPUs (Intel Xeon)."]}}